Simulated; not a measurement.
{"formula": "Sc3AlN", "space_group": "Cmmm", "property": "relaxed structure and formation energy", "method": {"name": "r²SCAN", "program": "dft", "known_error": "On compounds other than oxides and halides in our tests, it missed measured formation enthalpies by 0.06 eV per atom and volumes by 1.6% on average. Its competing phases and elements may have used any of our builds. Put on one zero, their energies agreed within 0.13 meV per atom in nine of ten, but about one magnetic run in fifty ended in another state."}, "notes": ["A learned potential took the relaxation's first steps, and DFT finished it. No distortion of lower symmetry was looked for, except any that an order of spins or orbitals brings, so the crystal may be unstable against one.", "The hull is built from a list of measured and predicted phases of these elements, in the same method. Most of those were relaxed by a learned potential and then loosely by DFT, which in a few left the potential's cell as it was.", "In our tests the cohesive energies of 22 transition metals missed by 0.4 eV per atom on average, and a compound carries its elements' errors in proportion.", "The states at the Fermi level are averaged over about 0.1 eV.", "A label such as Sc1 counts that element's sites, in the structure's order.", "The formation energy is relative to hcp Sc (ferromagnetic in r²SCAN, unlike the real metal; the moments lower that metal by about 40 meV per Sc atom), fcc Al and N₂ molecules."], "structure": {"cell": {"a": 6.243, "b": 12.619, "c": 4.387}, "sites": [["Sc", "4e", 0.25, 0.25, 0], ["Sc", "4g", 0.2404, 0, 0], ["Sc", "4j", 0, 0.134, 0.5], ["Al", "4j", 0, 0.3805, 0.5], ["N", "4i", 0, 0.1295, 0]], "relaxed_in": "r²SCAN", "before_relaxation": {"source": "a calculated one from the Alexandria database", "space_group": "Cmmm", "cell": {"a": 6.264, "b": 12.656, "c": 4.403}, "sites": [["Sc", "4e", 0.25, 0.25, 0], ["Sc", "4g", 0.2408, 0, 0], ["Sc", "4j", 0, 0.1338, 0.5], ["Al", "4j", 0, 0.3801, 0.5], ["N", "4i", 0, 0.1292, 0]]}}, "values": {"formation_energy_eV_per_atom": -1.113, "energy_above_hull_meV_per_atom": 84, "cohesive_energy_eV_per_atom": 5.21, "band_gap_eV": 0.0, "states_at_fermi_level_per_eV_per_atom": 0.53, "unenhanced_sommerfeld_coefficient_mJ_per_K2_per_mol_of_atoms": 1.26, "density_g_per_cm3": 3.38, "volume_Å3_per_atom": 17.28, "magnetic_order": "none", "dimensions_of_bonding": 3, "is_polar": false, "nearest_neighbours_Å": {"Sc–N": 2.18, "Al–Al": 3.02}, "neighbours": {"Sc1": "2 N at 2.18 Å (180° apart), 8 Sc (4 at 3.06, 2 at 3.12 and 2 at 3.16 Å) and 4 Al at 3.16 Å", "Sc2": "2 N at 2.22 Å (95° apart), 8 Sc at 3.00 to 3.24 Å and 4 Al at 3.12 Å", "Sc3": "2 N at 2.19 Å (177° apart), 9 Sc (4 at 3.06, 4 at 3.15 and 1 at 3.38 Å) and 3 Al (1 at 3.11 and 2 at 3.13 Å)", "Al": "1 Al at 3.02 Å and 11 Sc at 3.11 to 3.16 Å [cuboctahedron]", "N": "6 Sc (2 at 2.18, 2 at 2.19 and 2 at 2.22 Å) [NSc₆ octahedron, angles 85 to 92°]"}, "lowest_mixture_of_other_formulas": [{"formula": "Sc9Al3N2", "space_group": "P-3m1", "share_of_atoms": 0.7, "formation_energy_eV_per_atom": -0.904, "structure_is_from": "Alexandria"}, {"formula": "ScN", "space_group": "Fm-3m", "share_of_atoms": 0.2, "formation_energy_eV_per_atom": -2.18, "structure_is_from": "the Materials Project"}, {"formula": "ScAl", "space_group": "Pbam", "share_of_atoms": 0.1, "formation_energy_eV_per_atom": -0.479, "structure_is_from": "OQMD"}], "energy_above_that_mixture_meV_per_atom": 4}, "notes_on_the_results": {"notes": ["The crystal lies 84 meV per atom above another structure of this formula, one built by analogy with a form of Lu₃AlN, in space group Pm-3m. That structure has a formation energy of −1.197 eV per atom and 17.1 Å³ per atom, and is listed with 5 atoms in its primitive cell. On its own mesh of k-points, that structure's gap is zero in r²SCAN.", "No lower state came from starting with parallel or opposed spins."]}, "run_times": {"relaxation_and_ground_state": ["The learned potential PET-MAD, first guess at the structure, which DFT may not use (10 atoms): 10 s on 4 vCPUs (AMD EPYC).", "r²SCAN single point, 10 runs (10 atoms): from 9 s (192 k-points, light settings) to 17 s (504 k-points) on 4 vCPUs (AMD EPYC), summing to 2.4 min.", "r²SCAN single point, 3 runs (spin-polarised, light settings): from 11 s to 12 s (both of those: 20 atoms, 96 k-points) on 16 vCPUs (AMD EPYC), summing to 35 s.", "r²SCAN relaxation (10 atoms, 240 k-points, 5 steps): 9 s on 16 vCPUs (AMD EPYC).", "r²SCAN single point with band energies (10 atoms, 280 k-points, bands at 218 k-points): 10 s on 16 vCPUs (AMD EPYC).", "Together these used 25 vCPU-minutes."]}}